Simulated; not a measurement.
{"formula": "CsH2I", "space_group": "Pmmn", "property": "effective masses", "method": {"name": "r²SCAN+rVV10 without spin–orbit coupling or phonons, as the bare bands' conductivity masses, averaged over each edge's carriers at 300 K", "program": "The DFT code and BoltzTraP2 26.3.1", "known_error": "In our tests against HSE06 with spin–orbit coupling, r²SCAN's mean masses were 8% off for the electrons of 12 semiconductors and 13% off for the holes of nine, which were mostly too light."}, "notes": ["A carrier's mass is the harmonic mean over directions.", "The distance to the next band is the least at one k-point, among the states within 0.1 eV of the edge.", "Spin–orbit coupling on its heavy atoms can change the masses markedly.", "Spin–orbit coupling splits a degenerate valence top, and can make the holes' density-of-states mass lighter.", "Coordinates of k are in the reciprocal axes of the conventional cell.", "The remaining notes are on the crystal's structure and ground state.", "The gap in r²SCAN+rVV10 is typically 20 to 30% too narrow, by our tests.", "With spin–orbit coupling a gap in r²SCAN+rVV10 is usually too narrow, so it needn't be nearer the real one than the gap without."], "caution": "Some of these results are doubtful; see the notes after them.", "values": {"electron_mass_mₑ": 1.0, "electron_masses_by_direction_mₑ": {"along c": 0.63, "along a": 1.4, "along b": 1.6}, "electron_density_of_states_mass_mₑ": 1.4, "effective_density_of_conduction_states_at_300_K_per_cm3": 4.3e+19, "conduction_bottom_at": "Γ", "distance_to_the_next_conduction_band_eV": 0.38, "hole_mass_mₑ": 2.7, "hole_masses_by_direction_mₑ": {"along b": 2.0, "along a": 3.0, "along c": 3.5}, "hole_density_of_states_mass_mₑ": 7.1, "effective_density_of_valence_states_at_300_K_per_cm3": 4.8e+20, "valence_top_at": "zone-boundary point k = (0.5, 0.5, 0.5)", "distance_to_the_next_valence_band_eV": 0.0}, "structure": {"origin_choice": 2, "cell": {"a": 5.42, "b": 5.599, "c": 7.929}, "sites": [["Cs", "2a", 0.25, 0.25, 0.2502], ["H", "4e", 0.25, 0.6833, 0.5316], ["I", "2a", 0.25, 0.25, 0.7724]], "relaxed_in": "r²SCAN+rVV10", "starting_structure": "a calculated one from the Alexandria database"}, "ground_state": {"method": "r²SCAN+rVV10", "program": "dft", "energy_above_hull_meV_per_atom": 28, "magnetic_order": "none"}, "notes_on_the_results": {"notes": ["Two bands meet at the valence top, to within 5 meV.", "With spin–orbit coupling the valence top is at Γ, so the holes' masses may differ from these."]}, "run_times": {"this_property": ["r²SCAN+rVV10 single point with band energies, 2 runs (8 atoms, 36 k-points): 9 s (bands at 2 k-points) and 11 s (bands at 50 k-points) on 4 vCPUs (Intel Xeon).", "r²SCAN+rVV10 single point with band energies, 5 runs (8 atoms, 36 k-points): from 6 s (bands at 272 k-points) to 19 s (bands at 320 k-points) on 16 vCPUs (Intel Xeon), summing to 51 s.", "BoltzTraP2, band interpolation and Boltzmann transport (8 atoms, 9 bands, 652 irreducible k-points): 16 s on 4 vCPUs (AMD EPYC).", "Together these used 16 vCPU-minutes."]}}